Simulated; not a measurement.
{"formula": "TiTa4", "space_group": "R-3m", "property": "relaxed structure and formation energy", "method": {"name": "r²SCAN", "program": "dft", "known_error": "On alloys and other crystals with few anions or none in our tests, it missed measured formation enthalpies by 0.05 eV per atom and volumes by 1.5% on average. Its competing phases and elements may have used any of our builds. Put on one zero, their energies agreed within 0.13 meV per atom in nine of ten, but about one magnetic run in fifty ended in another state."}, "notes": ["A learned potential took the relaxation's first steps, and DFT finished it. No distortion of lower symmetry was looked for, except any that an order of spins or orbitals brings, so the crystal may be unstable against one.", "The values with spin–orbit coupling rest on a further run, with no atom moved and the spins started along c. All the others leave it out.", "The hull is built from a list of measured and predicted phases of these elements, in the same method. Most of those were relaxed by a learned potential and then loosely by DFT, which in a few left the potential's cell as it was.", "In our tests the cohesive energies of 22 transition metals missed by 0.4 eV per atom on average, and a compound carries its elements' errors in proportion.", "The states at the Fermi level are averaged over about 0.1 eV.", "A label such as Ta1 counts that element's sites, in the structure's order.", "The formation energy is relative to ω-Ti (lower in r²SCAN than its usual form) and bcc Ta.", "Our list of phases has no other structure of this formula, so none was compared."], "caution": "Some of these results are doubtful; see the notes after them.", "values": {"formation_energy_eV_per_atom": 0.045, "energy_above_hull_meV_per_atom": 53, "cohesive_energy_eV_per_atom": 7.26, "band_gap_eV": 0.0, "states_at_fermi_level_per_eV_per_atom": 1.44, "unenhanced_sommerfeld_coefficient_mJ_per_K2_per_mol_of_atoms": 3.41, "density_g_per_cm3": 14.36, "volume_Å3_per_atom": 17.85, "magnetic_order": "ferromagnetic", "kind_of_order_is_decided_in_this_method": false, "net_moment_μB_per_formula_unit": 0.49, "formation_energy_with_spin_orbit_eV_per_atom": 0.041, "band_gap_with_spin_orbit_eV": 0.0, "states_at_fermi_level_with_spin_orbit_per_eV_per_atom": 1.48, "dimensions_of_bonding": 3, "is_polar": false, "nearest_neighbours_Å": {"Ta–Ta": 2.82, "Ti–Ta": 2.85}, "neighbours": {"Ti": "14 Ta (6 at 2.85, 2 at 2.87 and 6 at 3.28 Å)", "Ta1": "10 Ta (7 at 2.82 to 2.87 and 3 at 3.31 Å) and 4 Ti (1 at 2.87 and 3 at 3.28 Å)", "Ta2": "11 Ta (5 at 2.82 to 2.87 and 6 at 3.28 to 3.31 Å) and 3 Ti at 2.85 Å"}, "lowest_mixture_of_other_formulas": [{"formula": "Ta", "space_group": "P-42_1m", "share_of_atoms": 0.8, "formation_energy_eV_per_atom": -0.01, "lies_below_the_elements_reference": true, "structure_is_from": "the Materials Project"}, {"formula": "Ti", "share_of_atoms": 0.2}], "energy_above_that_mixture_meV_per_atom": 53}, "structure": {"cell": {"a": 4.659, "c": 14.246}, "sites": [["Ti", "3a", 0, 0, 0], ["Ta", "6c", 0, 0, 0.2015], ["Ta", "6c", 0, 0, 0.3993]], "relaxed_in": "r²SCAN", "before_relaxation": {"source": "a calculated one from the Alexandria database", "space_group": "R-3m", "cell": {"a": 4.673, "c": 14.28}, "sites": [["Ti", "3a", 0, 0, 0], ["Ta", "6c", 0, 0, 0.2016], ["Ta", "6c", 0, 0, 0.399]]}}, "notes_on_the_results": {"notes": ["The relaxed crystal is itself among the listed phases, one from Alexandria.", "The magnetic order is undecided, since the lowest states are too close to rank with confidence. DFT often gives a metal weak moments that the real one lacks, so this one's may not be real."]}, "run_times": {"relaxation_and_ground_state": ["The learned potential PET-MAD, first guess at the structure, which DFT may not use (5 atoms): 8 s on 4 vCPUs (Intel Xeon).", "r²SCAN single point, 9 runs: from 4 s (5 atoms, 432 k-points, light settings) to 57 s (10 atoms, 256 k-points, spin-polarised, light settings) on 4 vCPUs, summing to 3.2 min.", "r²SCAN relaxation, 2 runs (5 atoms, 6 steps): 19 s (11×11×11 k-mesh) and 20 s (448 k-points, spin-polarised) on 4 vCPUs (Intel Xeon 6975P-C).", "r²SCAN relaxation, 3 runs (5 atoms, 6 steps): from 4 s (448 k-points) to 21 s (11×11×11 k-mesh, spin-polarised) on 16 vCPUs (AMD EPYC), summing to 30 s.", "r²SCAN single point with band energies (5 atoms, 11×11×11 k-mesh, bands at 264 k-points, spin-polarised): 24 s on 4 vCPUs (AMD EPYC 9R45).", "r²SCAN single point with density of states (5 atoms, 200 k-points, 1,600-point k-mesh for the density of states, spin-polarised): 20 s on 4 vCPUs (Intel Xeon Platinum 8488C).", "r²SCAN+SOC single point with density of states (5 atoms, 200 k-points, 1,600-point k-mesh for the density of states): 53 s on 4 vCPUs (AMD EPYC 9R45).", "Together these used 30 vCPU-minutes."]}}